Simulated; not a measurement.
{"formula": "LaNiO3", "space_group": "R-3c", "property": "phonon-limited electrical resistivity", "method": {"name": "An attempt at harmonic phonons and their coupling to the electrons by linear response in r²SCAN, without spin–orbit coupling, and then at the Boltzmann equation, whose result our own script scales to the converged plasma energy", "program": "dft", "known_error": "In our tests it gave 0.35 to 1.6 times the measured resistivities of 37 compounds, and typically 0.85 times."}, "notes": ["The remaining notes are on the crystal's structure and ground state.", "Without a U, r²SCAN can turn an insulating oxide or halide with moments into a metal.", "r²SCAN can give a metal moments that are too large, or that the real one lacks, and can choose the wrong order."], "caution": "Some of these results are doubtful; see the notes after them.", "values": {"resistivity_300K_microohm_cm": null}, "structure": {"cell": {"a": 5.461, "c": 13.083}, "sites": [["La", "6a", 0, 0, 0.25], ["Ni", "6b", 0, 0, 0], ["O", "18e", 0.447, 0, 0.25]], "relaxed_in": "r²SCAN", "starting_structure": "a measured one from the Crystallography Open Database"}, "measured": ["The measured resistivity is 125 μΩ cm, at 300 K, by a four-probe method, on a single crystal (Zhang et al., arXiv:1705.00570, 2017).", "A measured resistivity includes scattering by defects, and in a magnet by spins."], "ground_state": {"method": "r²SCAN", "program": "dft", "energy_above_hull_meV_per_atom": 0, "magnetic_order": "ferromagnetic"}, "notes_on_the_results": {"notes": ["No value is given. The ground state has moments, which a run in PBEsol didn't keep, and this calculation is of the crystal without them.", "The run's numbers follow all the same. They may be far off.", "The DFT code relaxed the crystal again in r²SCAN, where its volume is 1.3% smaller. Linear response gave its harmonic phonons and their coupling to the electrons, on a mesh that stands for a supercell 16 Å wide. The electrons' smearing of 0.4 eV, with which the phonons were calculated, can hide a weak charge-density wave. For the sums over the Fermi surface, the phonons and their coupling were interpolated onto a much denser mesh.", "By the Boltzmann equation, phonons give a perfect crystal 21.9 μΩ cm at 300 K, as the inverse of its mean conductivity. It is 21.8 in the plane of a and b, and 22.0 along c.", "Carriers, in r²SCAN: a plasma energy of 4.10 eV, 0.29 states per eV per atom at the Fermi level, and a root mean square speed of 0.50 × 10⁶ m/s. The plasma energy is a root mean square over directions. It is 4.11 in the plane of a and b, and 4.10 along c.", "Scattering: λ = 0.28, and λ_tr = 0.40 with each collision counted by how much it turns the current. Half of λ_tr comes from phonons under 46.3 meV. The lifetime, by Drude's formula, is 13.3 fs.", "In μΩ cm, the resistivity is 1207 λ_tr over the square of the plasma energy in eV, times 0.79 for how fully 300 K excites the phonons, and times 0.97 for the rest: the current favours the states that scatter least, and the bands change within kT of the Fermi level. With only the temperature and the phonons' excitation changed, as in Ziman's formula, it rises by 0.476% per K at 300 K, and falls to 1.8 μΩ cm at 77 K, where that formula errs high. Half of the resistivity at 77 K comes from phonons under 10.2 meV.", "The mean free path, weighted by the current, is 7.41 nm. A square wire 8 nm wide along a, the best of three directions at right angles, would have 41.1 μΩ cm, if its walls scatter every electron diffusely. Wires in other directions may differ: in our two tests on cubic metals, they gave up to 7% more in NiAl, and about twice as much in ReO₃.", "By Drude's formula, the resistivity is scaled from the plasma energy on the Fermi surface's mesh to the converged one. The mean free path isn't scaled, and its change with the mesh isn't given. With an eighth of the points on the mesh for the Fermi surface, the resistivity comes out 2% lower, and changes by up to 2% along single directions, and the wire's differs by 3%. The full mesh's density of states is within 3% of the converged one. There were 2 runs, in which the phonons' mesh, the k-points and the Fermi surface's mesh stood for supercells of the following widths. At 13, 39 and 105 Å, some phonons came out imaginary between the calculated wavevectors, and λ was 0.28. The run at 16, 32 and 97 Å gave this result. Since another run had very soft or imaginary phonons, the crystal may be nearly unstable, and the result is rougher than usual. At q = (0, 0, 1.5) and q = (0.5, 0, 0.5) in the reciprocal axes of the cell that is given, where a distortion would double the primitive cell, the phonons are merely interpolated, so an instability there could be missed.", "The remaining notes are on the crystal's structure and ground state.", "The Ni ions lie on a symmetry axis and, by a rough count from the net moment, may have their d level partly filled, and no run started from a Jahn–Teller distortion that alternates from ion to ion. So r²SCAN could have missed a gap that needs such a distortion, or an order of the orbitals or charges."]}, "run_times": {"this_property": ["r²SCAN single point, 2 runs (10 atoms): 8 s (108 k-points) and 13 s (9×9×9 k-mesh) on 4 vCPUs (AMD EPYC).", "r²SCAN relaxation (10 atoms, 7×7×7 k-mesh, 5 steps): 8 s on 16 vCPUs (AMD EPYC).", "r²SCAN DFPT electron–phonon coupling with its ground state, Boltzmann resistivity and Eliashberg equations, 2 runs (10 atoms): 1.8 h (6×6×6 k-mesh, 3×3×3 q-mesh, 18×18×18 fine k- and q-mesh) and 2.7 h (432 k-points, 16-point q-mesh, 8,192-point fine k- and q-mesh) on 60 vCPUs (Intel Xeon).", "Together these used 270 vCPU-hours."]}}